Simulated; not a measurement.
{"formula": "Ag7S2ClF2", "space_group": "Imm2", "property": "Bader charges", "method": {"name": "r²SCAN, with Bader's analysis of the density", "program": "our DFT code", "known_error": "In our tests on over 100 crystals, our DFT code's and VASP's mean charges of an element differed by 0.01 e in the median, and by about 0.3 e at most, in perchlorates, where our DFT code's match a calculation with all the electrons."}, "notes": ["Sites are numbered by element in the order of the structure's list, and are given only where an element's atoms differ by 0.05 e or more.", "A Bader charge is not an oxidation state: in a salt it's usually smaller, and in an alloy it also counts how the atoms share the space.", "Our own script averages the atoms' charges, and gives any maximum of the density on a bond between two like atoms of a non-metal or metalloid to those atoms.", "The remaining notes are on the crystal's structure and ground state.", "r²SCAN puts Cu's and Ag's filled d levels too high, so such a compound's gap is typically 0.6 to 1.1 eV too narrow, and can close."], "values": {"mean_charges_e": {"Ag": 0.51, "S": -0.67, "Cl": -0.69, "F": -0.76}, "charges_of_unlike_sites_e": {"Ag1": 0.38, "Ag2": 0.47, "Ag3": 0.65, "Ag4": 0.47}, "mean_basin_volumes_Å3": {"Ag": 18.6, "S": 18.6, "Cl": 25.3, "F": 11.9}}, "structure": {"cell": {"a": 4.796, "b": 18.727, "c": 4.818}, "sites": [["Ag", "2a", 0, 0, 0], ["Ag", "4d", 0, 0.1118, 0.491], ["Ag", "4d", 0, 0.2843, 0.9729], ["Ag", "4d", 0, 0.3887, 0.4453], ["S", "4d", 0, 0.1303, 0.9909], ["Cl", "2b", 0, 0.5, 0.9706], ["F", "4d", 0, 0.2499, 0.4808]], "relaxed_in": "r²SCAN", "starting_structure": "a calculated one from the Alexandria database"}, "ground_state": {"method": "r²SCAN", "program": "our DFT code", "energy_above_hull_meV_per_atom": 36, "magnetic_order": "none"}, "run_times": {"this_property": ["Our DFT code, r²SCAN single point with Bader charges (12 atoms, 160 k-points): 70 s on 4 vCPUs (Intel Xeon)."]}}